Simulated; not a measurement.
{"formula": "Pd8ZnSb2", "space_group": "C2/m", "property": "electric field gradients and quadrupole couplings", "method": {"name": "r²SCAN", "program": "our DFT code", "known_error": "In our tests on 74 crystals, 83 quadrupole couplings of various elements lay typically 10% from the measured ones, and within 25% four times in five, though small ones can be far off."}, "notes": ["The gradients are for atoms at rest. Vzz is the tensor's principal value of largest size. A coupling is the size of eQVzz/h, for the isotope's tabulated quadrupole moment Q (Stone, IAEA, INDC(NDS)-0833, 2021). A site's number counts its element's sites in the structure's order.", "Spin–orbit coupling is left out, which can move the gradients at and beside Sb. In our tests it moved some heavy elements' by next to nothing, and Bi's in Bi₂Se₃ by over half."], "caution": "Some of these results are doubtful; see the notes after them.", "structure": {"cell": {"a": 14.135, "b": 4.288, "c": 6.464, "beta": 113.93}, "sites": [["Pd", "4i", 0.0892, 0, 0.4363], ["Pd", "4i", 0.169, 0, 0.9355], ["Pd", "4i", 0.3185, 0, 0.7419], ["Pd", "4i", 0.4731, 0, 0.1974], ["Zn", "2a", 0, 0, 0], ["Sb", "4i", 0.3228, 0, 0.3326]], "relaxed_in": "r²SCAN", "starting_structure": "a calculated one from the Alexandria database"}, "values": {"sites": {"Pd1": {"Vzz_1e21_V_per_m2": -2.32, "asymmetry": 0.44, "isotope": "105Pd", "quadrupole_coupling_size_MHz": 37.1, "highest_NQR_line_MHz": 10.7}, "Pd2": {"Vzz_1e21_V_per_m2": 2.71, "asymmetry": 0.5, "isotope": "105Pd", "quadrupole_coupling_size_MHz": 43.3, "highest_NQR_line_MHz": 12.4}, "Pd3": {"Vzz_1e21_V_per_m2": -2.55, "asymmetry": 0.72, "isotope": "105Pd", "quadrupole_coupling_size_MHz": 40.7, "highest_NQR_line_MHz": 11.3}, "Pd4": {"Vzz_1e21_V_per_m2": 4.26, "asymmetry": 0.15, "isotope": "105Pd", "quadrupole_coupling_size_MHz": 68.0, "highest_NQR_line_MHz": 20.3}, "Zn": {"Vzz_1e21_V_per_m2": 2.99, "asymmetry": 0.73, "isotope": "67Zn", "quadrupole_coupling_size_MHz": 8.83, "highest_NQR_line_MHz": 2.44}, "Sb": {"Vzz_1e21_V_per_m2": 6.6, "asymmetry": 0.36, "Vzz_axis": "along a", "isotope": "121Sb", "quadrupole_coupling_size_MHz": 86.7, "highest_NQR_line_MHz": 25.4}}}, "ground_state": {"method": "r²SCAN", "program": "our DFT code", "energy_above_hull_meV_per_atom": 52, "magnetic_order": "none"}, "notes_on_the_results": {"notes": ["By Löwdin's projections, Sb's p orbital along the axis of Vzz holds 1.04 electrons, and the two across it 1.11 each on average. These counts move charge from anions to cations, so they compare only between sites with like neighbours, and to about 0.03 electron. In our tests an imbalance of under 0.2 electron followed the gradient poorly.", "The gradient at Pd1, Pd2, Pd3 and Pd4 is what is left of large parts that cancel. In our repeats of gradients over 0.3 × 10²¹ V/m² that passed our other checks, our DFT code's and VASP's sizes differed by over a quarter at 3 of 36 sites of Pd and 12 of 55 of Pt.", "At Pd1, Pd2, Pd3, Pd4 and Zn, a coarser mesh of k-points may change the gradient by up to a quarter, or by 0.04 × 10²¹ V/m² where it is small.", "The remaining notes are on the crystal's structure and ground state.", "Another structure of this formula, one from Alexandria in space group Immm, lies 33 meV per atom below the crystal."]}, "run_times": {"this_property": ["Our DFT code, r²SCAN single point with electric field gradients, 2 runs (11 atoms): 13 s (1,024 k-points) and 16 s (512 k-points) on 16 vCPUs.", "Our DFT code, r²SCAN single point (11 atoms, 512 k-points): 17 s on 16 vCPUs (Intel Xeon).", "Together these used 12 vCPU-minutes."]}}